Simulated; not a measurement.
{"formula": "Pb2TeSe", "space_group": "R-3m", "property": "refractive index and optical absorption", "method": {"name": "r²SCAN+rVV10 by independent particles, moved to HSE06's gap, without excitons, local fields, phonons or spin–orbit coupling", "program": "dft", "known_error": "In our test on PbTe, whose gap spin–orbit coupling nearly closes, this method falsely made it a solar cell of 28% efficiency."}, "notes": ["If p, d or f levels of Pb and Te form a band edge, spin–orbit coupling mixes them, which can brighten a weak or forbidden transition, though not one that parity forbids.", "The onsets share the error of HSE06's gap. In our tests on 56 compounds of Tl, Pb or Bi, HSE06 without spin–orbit coupling missed the measured gap by 0.5 eV on average, and was usually too wide.", "Coordinates of k are in the reciprocal axes of the conventional cell.", "The remaining notes are on the crystal's structure and ground state.", "The ground state's two gaps alone don't show whether spin–orbit coupling has inverted the bands.", "Without spin–orbit coupling, the gap in r²SCAN+rVV10 of a compound of Pb, Bi or Po can be far wider than the real one, as it is in PbTe and Bi₂Te₃.", "With spin–orbit coupling a gap in r²SCAN+rVV10 is usually too narrow, unless the bands are inverted, so it needn't be nearer the real one than the gap without."], "caution": "Some of these results are doubtful; see the notes after them.", "structure": {"cell": {"a": 4.467, "c": 21.837}, "sites": [["Pb", "6c", 0, 0, 0.2445], ["Te", "3a", 0, 0, 0], ["Se", "3b", 0, 0, 0.5]], "relaxed_in": "r²SCAN+rVV10", "starting_structure": "a calculated one from the Materials Project"}, "values": {"refractive_index_at_long_wavelengths": 4.39, "electronic_permittivity": 19.3, "refractive_index_at_589_nm": 6.77, "refractive_index_at_589_nm_by_polarisation": {"across c": 6.85, "along c": 6.61}, "birefringence_at_long_wavelengths": 0.026, "birefringence_at_589_nm": 0.242, "abbe_number": null, "onset_of_direct_absorption_at_1_per_μm_eV": 1.21, "onset_above_band_gap_eV": 0.27, "onset_of_direct_absorption_at_10_per_μm_eV": 1.74, "direct_absorption_at_589_nm_per_μm": 34, "efficiency_of_an_ideal_solar_cell_0.5_μm_thick_by_direct_absorption_percent": 25.1}, "ground_state": {"method": "r²SCAN+rVV10", "program": "dft", "energy_above_hull_meV_per_atom": 8, "magnetic_order": "none"}, "notes_on_the_results": {"notes": ["Spin–orbit coupling takes much of HSE06's gap, so this spectrum, which lacks it, may be far from the real one.", "Every transition is moved up by 0.14 eV, which makes the least direct gap 0.94 eV, as in HSE06. That is also its band gap.", "The transition across r²SCAN+rVV10's least direct gap, at the zone-boundary point k = (0, 0.5, 1), is weak: its Kane energy 2|p|²/m is 0.79 eV, as a mean over polarisations (0.96 across c and 0.45 along c). The first transition at that point whose mean Kane energy is 1 eV or more lies 0.90 eV higher.", "The polarisations' onsets lie close together: their spread, from where one reaches 1 per μm to where all do, is 0.04 eV.", "Up to 8 eV, the mean ε₂, smoothed by 0.1 eV, has peaks of 58 at 2.5 eV and 4.0 at 7.1 eV.", "Light of 589 nm lies above the direct gap, so the index there is the real part of a complex one, which we haven't tested and which can change fast with the wavelength. The mean index doesn't rise from 656 nm to 486, where it is 6.24 and 5.74, so it has no Abbe number.", "Sunlight (AM1.5G) offers 51.4 mA/cm² above the band gap of 0.94 eV, of which a film 500 nm thick on a mirror, with no reflection at its front, absorbs 42.0. With only the radiative loss of a perfect absorber with that gap, a film's efficiency would be 25.1%.", "Spin–orbit coupling, which is left out, narrows the least direct gap by 0.72 eV, and may move the onsets by as much. A solar cell's efficiency could be far from this one.", "Spin–orbit coupling may invert these bands, which would make this spectrum's edge false."]}, "run_times": {"this_property": ["HSE06 single point with band energies (4 atoms, 108 k-points, bands at 1 k-point): 23 s on 16 vCPUs (Intel Xeon).", "r²SCAN+rVV10 single point with independent-particle optics (4 atoms, 256 k-points, 53 bands, k·p interpolation between the k-points): 38 s on 4 vCPUs (Intel Xeon).", "r²SCAN+rVV10 single point with independent-particle optics (4 atoms, 256 k-points, 1 k-point for the optics, 8 empty bands): 18 s on 4 vCPUs (Intel Xeon).", "Together these used 9.9 vCPU-minutes."]}}